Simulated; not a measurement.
{"material": "amorphous SiO₂/largely crystalline HfO₂ with an oxide layer of 75% Ba and 25% W", "family": "dipole layers between amorphous silica and largely crystalline hafnia", "design": {"dopant": "W", "codopant": "Ba", "share": 75}, "added_cations_1e14_per_cm2": {"Ba": 5.44, "W": 1.81}, "method": "Learned potentials made this structure. NEP89 quenched the two films, and PET-MAD relaxed them, and then, with every mass set to 25 u, melted the middle of the stack at 5000 K, held it at 3200 K for 4.5 ps, cooled it to 1400 K in 9 ps and then to 100 K, and relaxed it. r²SCAN at 500 eV (PAW, Γ point, dipole correction) then relaxed it for up to 12 steps, towards 0.12 eV/Å. Atoms tagged 0 stayed where the potentials put them, and those tagged 2 moved as one body. The undoped stacks' and crystalline oxides' values were calculated beforehand in the DFT code, with the same PAW files. A threshold shift is the vacuum step of a blank, which is the same stack with a layer of HfO₂, less this stack's.", "check_against_measurements": "This method missed its check: for six elements, differences between mean shifts were 0.32 V off, where 0.25 was allowed and predicting no change gives 0.44. That supports a large change's direction, and not its size. The other quantities are unchecked. No measured shift was compared for Ba. No measured shift was compared for W.", "limits": "There is no silicon channel, gate metal or fixed charge, and the layer was put at the interface by hand. The potentials have no explicit long-range electrostatics. PET-MAD's energies favour large dipoles more than r²SCAN's do, so it probably exaggerates differences between layers. The slab's free faces can set its gap. The melt's height is fixed by an assumed volume for each oxide, which the added thickness mostly repeats.", "note": "This is one small glass. Its step scatters from glass to glass by 0.6 to 1.2 V, depending on the layer, so only the mean of many is a prediction. A state's shares are as the DFT code divides it among the atoms, and another division would give other shares.", "zero_of_the_shifts": "The blank only adds HfO₂ to HfO₂, which should shift nothing, yet its vacuum step lies 0.26 ± 0.05 V from that of the stack with no layer, for an unknown cause. So the zero of these shifts is unsure by about that much, and those from the blank were mostly more negative than the measured ones.", "threshold_shift_of_all_cells_V": {"mean": -1.109, "standard_error": 0.077, "cells": 126, "mean_from_the_stack_with_no_layer": -0.844}, "r2SCAN": {"vacuum_step_hafnia_less_silica_eV": 0.676, "slab_gap_eV": 3.67, "highest_filled_state_shares": {"O": 0.92, "Si": 0.0, "Hf": 0.06, "Ba": 0.02, "W": 0.0}, "lowest_empty_state_shares": {"O": 0.69, "Si": 0.25, "Hf": 0.0, "Ba": 0.03, "W": 0.03}, "threshold_shift_V": -2.582, "largest_force_left_eV_per_angstrom": 0.113, "dopants": {"Ba": {"effective_coordination_number": 6.28, "oxygen_bond_angstrom": 2.744, "share_of_its_oxygens_on_Si": 0.48, "share_of_its_oxygens_on_Hf": 0.42}, "W": {"effective_coordination_number": 4.52, "oxygen_bond_angstrom": 1.86, "share_of_its_oxygens_on_Si": 0.0, "share_of_its_oxygens_on_Hf": 0.6}}, "Si_O_Si_bridges": 44, "oxygens_on_one_Si": 8, "O_O_bonds": 0}, "structure_from_the_learned_potentials": {"cell_angstrom": [10.5, 10.5, 30.0], "elements": "O O O O O Si O Si O O O O Si O Si O Si O Si O O O O Si O Si Si Si O Si O O O Si O Si Si O Si Si O O Si O O Si O Si O O O O O O O Si Si O O O O Si O O O O O O Si O O Si O Hf O O O O Hf Hf O O Hf O O Hf O O Hf O Hf O O O O O Hf O Hf O O O O O O O Hf O O O Hf Hf Hf O O Hf O Hf Hf O O O Hf Hf Hf O O O O O O Hf Hf Hf O O Hf O O O O O O Hf O O O O O O Ba Ba O W Ba Ba W O Ba Ba O O O O", "tags": "00010111010101100110000000010110111000000010110111001100010111111011110112222121121122112121222212112222122121122112121222111122211211121111121211111111111111111111", "positions_angstrom": [[1.98, 3.914, 7.92], [7.871, 2.614, 8.038], [5.545, 5.747, 6.542], [5.47, 8.372, 10.488], [4.013, 0.08, 5.962], [2.28, 2.253, 11.318], [4.181, 5.512, 10.417], [0.842, 4.802, 11.574], [9.98, 6.447, 5.16], [7.949, 3.787, 12.788], [4.756, 4.007, 8.309], [5.178, 1.645, 13.71], [0.583, 4.335, 8.649], [7.354, 9.777, 9.424], [4.149, 8.857, 11.287], [0.914, 9.46, 8.899], [7.845, 2.907, 6.423], [0.979, 3.204, 11.515], [2.132, 10.398, 9.473], [8.814, 4.104, 5.902], [8.344, 1.584, 5.587], [6.611, 7.559, 8.219], [1.002, 4.284, 5.506], [5.262, 9.753, 6.578], [1.362, 9.98, 6.386], [8.335, 0.04, 6.11], [10.143, 5.045, 6.0], [7.978, 10.461, 10.825], [5.351, 8.254, 5.954], [7.373, 4.453, 11.366], [8.838, 9.281, 11.454], [2.798, 0.661, 8.213], [8.399, 5.518, 14.649], [5.798, 0.231, 13.063], [2.75, 1.762, 12.755], [9.176, 7.733, 5.798], [5.084, 4.227, 6.74], [10.095, 8.07, 7.095], [2.203, 3.553, 6.332], [0.196, 9.522, 7.451], [6.27, 3.27, 6.172], [4.989, 9.603, 8.165], [3.561, 1.774, 14.156], [9.394, 0.018, 7.365], [8.73, 1.294, 10.243], [4.63, 4.019, 9.956], [2.123, 1.965, 6.027], [3.732, 5.931, 11.935], [6.782, 0.525, 11.788], [4.632, 5.547, 13.167], [6.756, 10.362, 6.449], [8.835, 9.25, 5.181], [3.506, 7.567, 11.983], [4.48, 9.955, 12.404], [10.26, 2.956, 8.822], [2.582, 0.539, 6.614], [6.294, 7.138, 6.672], [3.112, 9.376, 10.191], [7.734, 7.048, 5.991], [6.0, 3.717, 10.794], [8.456, 3.989, 10.21], [9.19, 4.553, 13.657], [10.053, 5.329, 12.403], [10.318, 3.689, 14.44], [1.656, 1.002, 10.512], [10.331, 5.324, 7.603], [3.48, 2.958, 10.456], [0.654, 5.26, 9.986], [8.778, 2.642, 9.38], [2.21, 5.401, 12.083], [3.7, 4.014, 5.924], [6.082, 8.859, 9.097], [2.244, 9.758, 20.221], [1.825, 7.251, 23.312], [5.323, 0.568, 24.84], [0.075, 0.882, 23.014], [5.322, 3.376, 24.778], [0.17, 5.808, 19.814], [8.826, 2.001, 23.307], [1.46, 4.368, 15.435], [5.061, 9.753, 20.332], [1.823, 0.569, 24.835], [3.688, 3.471, 20.721], [0.85, 5.005, 17.22], [5.326, 8.629, 24.786], [5.326, 7.252, 23.317], [5.321, 4.546, 20.462], [1.602, 9.046, 16.272], [3.576, 9.917, 24.412], [4.995, 0.733, 17.523], [0.077, 9.919, 24.41], [5.754, 7.037, 15.948], [3.574, 0.883, 23.02], [8.825, 5.816, 24.837], [5.32, 5.815, 24.84], [7.079, 8.66, 22.835], [1.788, 6.126, 18.611], [0.075, 6.135, 23.018], [3.259, 10.371, 16.886], [9.421, 0.068, 17.601], [1.823, 5.815, 24.833], [3.574, 6.136, 23.017], [1.821, 3.376, 24.773], [7.074, 6.136, 23.024], [8.663, 4.543, 20.408], [3.568, 3.405, 22.823], [0.072, 4.665, 24.402], [1.61, 6.0, 14.631], [0.074, 8.656, 22.832], [7.355, 10.255, 19.512], [8.878, 1.153, 19.451], [3.571, 4.665, 24.404], [5.324, 2.001, 23.311], [5.947, 5.179, 17.736], [4.246, 8.661, 17.098], [7.076, 9.918, 24.416], [10.474, 2.508, 19.247], [1.824, 2.0, 23.304], [6.87, 8.5, 20.495], [1.828, 8.627, 24.781], [8.824, 3.377, 24.776], [0.07, 3.406, 22.819], [3.614, 8.353, 20.694], [5.487, 0.994, 19.442], [0.228, 8.429, 20.457], [8.786, 7.845, 20.887], [7.073, 3.41, 22.825], [7.075, 0.886, 23.026], [8.826, 8.628, 24.789], [8.664, 2.042, 21.229], [7.104, 2.316, 19.087], [7.073, 4.666, 24.409], [7.016, 3.552, 20.741], [1.596, 1.056, 19.663], [1.834, 7.393, 21.216], [8.83, 0.57, 24.837], [0.135, 3.976, 20.631], [1.746, 2.397, 21.24], [3.583, 1.878, 19.487], [1.748, 0.795, 17.73], [5.431, 2.086, 21.227], [3.584, 8.659, 22.83], [3.66, 7.065, 19.133], [8.826, 7.255, 23.317], [3.427, 5.904, 16.981], [5.371, 7.391, 21.27], [3.174, 3.123, 14.975], [10.31, 10.414, 20.18], [6.424, 7.626, 18.705], [9.871, 9.918, 14.97], [3.356, 7.706, 14.713], [8.729, 5.827, 18.002], [3.292, 0.418, 14.99], [10.324, 9.358, 16.556], [6.792, 9.555, 16.7], [9.005, 7.145, 9.901], [5.008, 6.686, 17.592], [7.402, 6.04, 11.425], [8.343, 7.963, 13.716], [5.877, 4.399, 14.944], [0.632, 7.95, 18.564], [2.25, 4.554, 19.881], [9.205, 7.954, 16.516], [6.468, 9.776, 14.137]]}, "structure_after_r2SCAN": {"cell_angstrom": [10.5, 10.5, 30.0], "elements": "O O O O O Si O Si O O O O Si O Si O Si O Si O O O O Si O Si Si Si O Si O O O Si O Si Si O Si Si O O Si O O Si O Si O O O O O O O Si Si O O O O Si O O O O O O Si O O Si O Hf O O O O Hf Hf O O Hf O O Hf O O Hf O Hf O O O O O Hf O Hf O O O O O O O Hf O O O Hf Hf Hf O O Hf O Hf Hf O O O Hf Hf Hf O O O O O O Hf Hf Hf O O Hf O O O O O O Hf O O O O O O Ba Ba O W Ba Ba W O Ba Ba O O O O", "tags": "00010111010101100110000000010110111000000010110111001100010111111011110112222121121122112121222212112222122121122112121222111122211211121111121211111111111111111111", "positions_angstrom": [[1.98, 3.914, 7.92], [7.871, 2.614, 8.038], [5.545, 5.747, 6.542], [5.439, 8.367, 10.471], [4.013, 0.08, 5.962], [2.238, 2.245, 11.324], [4.113, 5.498, 10.363], [0.799, 4.813, 11.599], [9.98, 6.447, 5.16], [7.874, 3.821, 12.764], [4.756, 4.007, 8.309], [5.12, 1.56, 13.787], [0.583, 4.335, 8.649], [7.341, 9.776, 9.445], [4.154, 8.867, 11.313], [0.914, 9.46, 8.899], [7.845, 2.907, 6.423], [0.975, 3.221, 11.612], [2.104, 10.439, 9.485], [8.814, 4.104, 5.902], [8.344, 1.584, 5.587], [6.611, 7.559, 8.219], [1.002, 4.284, 5.506], [5.262, 9.753, 6.578], [1.362, 9.98, 6.386], [8.335, 0.04, 6.11], [10.143, 5.045, 6.0], [7.958, 10.479, 10.844], [5.351, 8.254, 5.954], [7.311, 4.452, 11.334], [8.861, 9.323, 11.456], [2.798, 0.661, 8.213], [8.318, 5.602, 14.586], [5.832, 0.2, 13.124], [2.774, 1.642, 12.69], [9.176, 7.733, 5.798], [5.084, 4.227, 6.74], [10.095, 8.07, 7.095], [2.203, 3.553, 6.332], [0.196, 9.522, 7.451], [6.27, 3.27, 6.172], [4.989, 9.603, 8.165], [3.478, 1.697, 14.162], [9.394, 0.018, 7.365], [8.705, 1.303, 10.241], [4.585, 4.003, 9.948], [2.123, 1.965, 6.027], [3.682, 5.936, 11.878], [6.754, 0.536, 11.799], [4.567, 5.502, 13.096], [6.756, 10.362, 6.449], [8.835, 9.25, 5.181], [3.457, 7.566, 11.914], [4.548, 9.843, 12.51], [10.26, 2.956, 8.822], [2.582, 0.539, 6.614], [6.294, 7.138, 6.672], [3.126, 9.52, 10.275], [7.734, 7.048, 5.991], [5.951, 3.689, 10.774], [8.423, 3.988, 10.2], [9.109, 4.594, 13.638], [9.978, 5.354, 12.363], [10.198, 3.691, 14.42], [1.547, 1.066, 10.455], [10.331, 5.324, 7.603], [3.424, 2.952, 10.438], [0.636, 5.232, 9.992], [8.774, 2.648, 9.383], [2.141, 5.486, 12.058], [3.7, 4.014, 5.924], [6.078, 8.857, 9.101], [1.85, 9.621, 20.26], [1.457, 7.109, 23.254], [4.955, 0.426, 24.782], [-0.293, 0.74, 22.955], [4.954, 3.233, 24.719], [-0.168, 5.601, 19.788], [8.458, 1.859, 23.249], [1.338, 4.367, 15.45], [4.686, 9.591, 20.263], [1.455, 0.427, 24.777], [3.305, 3.268, 20.654], [0.561, 4.974, 17.169], [4.958, 8.486, 24.728], [4.958, 7.11, 23.258], [4.911, 4.376, 20.399], [1.45, 8.833, 16.197], [3.208, 9.775, 24.353], [4.7, 0.57, 17.486], [-0.292, 9.777, 24.351], [5.518, 6.881, 15.93], [3.206, 0.741, 22.961], [8.457, 5.674, 24.779], [4.952, 5.673, 24.781], [6.711, 8.518, 22.776], [1.462, 5.989, 18.638], [-0.294, 5.993, 22.959], [2.992, 10.182, 16.862], [9.045, 0.123, 17.561], [1.455, 5.673, 24.775], [3.206, 5.994, 22.959], [1.453, 3.234, 24.714], [6.706, 5.994, 22.966], [8.25, 4.429, 20.243], [3.2, 3.263, 22.764], [-0.296, 4.522, 24.344], [1.382, 5.957, 14.562], [-0.294, 8.514, 22.773], [6.997, 10.12, 19.503], [8.506, 1.038, 19.366], [3.203, 4.523, 24.345], [4.955, 1.859, 23.252], [5.673, 5.035, 17.711], [4.012, 8.52, 17.02], [6.708, 9.776, 24.357], [10.147, 2.348, 19.139], [1.455, 1.858, 23.246], [6.514, 8.359, 20.473], [1.46, 8.484, 24.723], [8.455, 3.235, 24.718], [-0.298, 3.264, 22.761], [3.256, 8.197, 20.656], [5.14, 0.83, 19.402], [-0.115, 8.341, 20.466], [8.431, 7.712, 20.833], [6.705, 3.268, 22.766], [6.707, 0.744, 22.968], [8.458, 8.486, 24.731], [8.376, 2.009, 21.159], [6.73, 2.167, 19.043], [6.705, 4.524, 24.35], [6.634, 3.436, 20.671], [1.204, 0.886, 19.617], [1.487, 7.218, 21.146], [8.461, 0.427, 24.778], [-0.312, 3.772, 20.572], [1.361, 2.211, 21.174], [3.164, 1.661, 19.364], [1.208, 0.318, 17.651], [5.038, 1.928, 21.153], [3.215, 8.517, 22.772], [3.334, 6.957, 19.041], [8.458, 7.113, 23.259], [3.164, 5.726, 16.886], [5.005, 7.244, 21.214], [3.048, 3.068, 14.913], [9.922, 10.301, 20.148], [6.124, 7.485, 18.672], [9.982, 10.2, 15.027], [3.19, 7.592, 14.654], [8.513, 5.928, 17.989], [3.117, 0.359, 15.0], [10.267, 9.533, 16.599], [6.592, 9.41, 16.739], [9.002, 7.138, 9.993], [4.721, 6.525, 17.551], [7.303, 6.036, 11.328], [8.605, 8.099, 13.802], [5.819, 4.38, 14.927], [0.288, 7.809, 18.595], [1.917, 4.365, 19.803], [9.102, 8.151, 16.432], [6.615, 9.804, 14.167]]}, "run_times": ["melt and quench of 2 cells with the learned potential PET-MAD, 64 runs (164 atoms): 1,806 to 5,911 s each on 4 vCPUs (AMD EPYC, Intel Xeon).", "r²SCAN relaxation, 127 runs (164 atoms): 127 to 850 s each on 16 vCPUs (AMD EPYC, Intel Xeon).", "HSE06 single point, 4 runs (164 atoms): 457 to 719 s each on 16 vCPUs (AMD EPYC)."]}